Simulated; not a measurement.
{"formula": "UO2(HSO4)2", "space_group": "P2_1/c", "property": "relaxed structure and formation energy", "method": {"name": "r²SCAN", "program": "dft", "known_error": "On compounds of Pa to Cm in our tests, with or without rVV10, it missed over 50 measured formation enthalpies by 0.07 to 0.08 eV per atom and 147 volumes by 2.2% on average. Its competing phases and elements may have used any of our builds. Put on one zero, their energies agreed within 0.13 meV per atom in nine of ten, but about one magnetic run in fifty ended in another state."}, "notes": ["The values with spin–orbit coupling rest on a further run, with no atom moved. All the others leave it out. With Pa to Cm we haven't tested the coupling's effect on the formation energy against measurement, and it can differ much between functionals and between programs.", "The hull is built from a list of measured and predicted phases of these elements, in the same method. Most of those were relaxed by a learned potential and then loosely by DFT, which in a few left the potential's cell as it was.", "In our tests the cohesive energies of Th to Cm missed by up to 1 eV per atom.", "A label such as H1 counts that element's sites, in the structure's order.", "Our list of phases has no other structure of this formula, so none was compared.", "Uranium has no stable isotope, so this crystal is radioactive.", "Where empty 5f levels set the gap, that in r²SCAN can be far narrower than a hybrid functional's, and we haven't tested it against measurement.", "With spin–orbit coupling a gap in r²SCAN is usually too narrow, so it needn't be nearer the real one than the gap without."], "caution": "Some of these results are doubtful; see the notes after them.", "values": {"formation_energy_eV_per_atom": -1.822, "energy_above_hull_meV_per_atom": 0, "cohesive_energy_eV_per_atom": 4.79, "band_gap_eV": 2.89, "gap_is_direct": false, "least_direct_gap_eV": 2.9, "density_g_per_cm3": 3.78, "volume_Å3_per_atom": 13.61, "magnetic_order": "none", "formation_energy_with_spin_orbit_eV_per_atom": -1.825, "band_gap_with_spin_orbit_eV": 2.44, "least_direct_gap_with_spin_orbit_eV": 2.46, "dimensions_of_bonding": 3, "is_polar": false, "nearest_neighbours_Å": {"H–O": 0.99, "S–O": 1.45, "U–O": 1.75}, "neighbours": {"U": "7 O (2 at 1.75 to 1.76 and 5 at 2.39 to 2.44 Å, the nearest two 179° apart) [distorted UO₇ pentagonal bipyramid]", "H1": "1 O at 1.00 Å, facing 1 O at 1.70 Å (O–H···O 169°)", "H2": "1 O at 0.99 Å, facing 1 O at 1.76 Å (O–H···O 161°)", "S1 and S2": "4 O at 1.45 to 1.55 Å", "O1, O3, O4, O6 and O7": "1 S at 1.45 to 1.46 Å and 1 U at 2.39 to 2.44 Å", "O2 and O8": "1 U at 1.75 to 1.76 Å", "O5 and O10": "1 H at 0.99 to 1.00 Å and 1 S at 1.54 to 1.55 Å", "O9": "1 S at 1.46 Å"}, "lowest_mixture_of_other_formulas": [{"formula": "UO2(SO4)", "space_group": "P2_1/c", "share_of_atoms": 0.533, "formation_energy_eV_per_atom": -2.368, "structure_is_from": "the Materials Project"}, {"formula": "H2SO4", "space_group": "C2/c", "share_of_atoms": 0.467, "formation_energy_eV_per_atom": -1.193, "structure_is_from": "the Materials Project"}], "energy_above_that_mixture_meV_per_atom": -3}, "structure": {"cell": {"a": 7.944, "b": 8.185, "c": 13.395, "beta": 110.38}, "sites": [["U", "4e", 0.1822, 0.2205, 0.4175], ["H", "4e", 0.2414, 0.6983, 0.38], ["H", "4e", 0.4766, 0.5637, 0.2713], ["S", "4e", 0.0251, 0.1242, 0.133], ["S", "4e", 0.4644, 0.6013, 0.8394], ["O", "4e", -0.0071, 0.0456, 0.8385], ["O", "4e", 0.004, 0.5924, 0.1035], ["O", "4e", 0.1165, 0.222, 0.2276], ["O", "4e", 0.114, 0.1373, 0.0551], ["O", "4e", 0.1636, 0.6963, 0.4245], ["O", "4e", 0.3501, 0.0036, 0.3769], ["O", "4e", 0.3494, 0.0946, 0.5876], ["O", "4e", 0.367, 0.15, 0.937], ["O", "4e", 0.3908, 0.7337, 0.3178], ["O", "4e", 0.46, 0.5404, 0.7293]], "relaxed_in": "r²SCAN", "before_relaxation": {"source": "a calculated one from the Materials Project", "space_group": "P2_1/c", "cell": {"a": 8.138, "b": 8.344, "c": 13.531, "beta": 110.23}, "sites": [["U", "4e", 0.1828, 0.2226, 0.4155], ["H", "4e", 0.2441, 0.6967, 0.3946], ["H", "4e", 0.4773, 0.5543, 0.2686], ["S", "4e", 0.0223, 0.1263, 0.1291], ["S", "4e", 0.4648, 0.6017, 0.845], ["O", "4e", 0.0002, 0.042, 0.8459], ["O", "4e", 0.0027, 0.5968, 0.1032], ["O", "4e", 0.1014, 0.2207, 0.2256], ["O", "4e", 0.1219, 0.1423, 0.0581], ["O", "4e", 0.1606, 0.6986, 0.4347], ["O", "4e", 0.3477, 0.0123, 0.3703], ["O", "4e", 0.3562, 0.0911, 0.577], ["O", "4e", 0.3669, 0.1489, 0.9338], ["O", "4e", 0.3933, 0.7356, 0.3282], ["O", "4e", 0.4757, 0.555, 0.7352]]}}, "notes_on_the_results": {"notes": ["DFT reaches this structure both by itself and after a learned potential has taken the relaxation's first steps. No distortion of lower symmetry was looked for, except any that an order of spins or orbitals brings, so the crystal may be unstable against one.", "Through its 7 O, U shares corners with 5 S. Through its 4 O, S1 shares corners with 3 U. Through its 4 O, S2 shares corners with 2 U.", "The formation energy is relative to α-U, H₂ molecules, orthorhombic S₈ and O₂ molecules.", "The relaxed crystal is itself among the listed phases, one from the Materials Project, and the Materials Project or the COD lists a sample in its space group.", "No moments survive from a start with parallel spins.", "The band gap is indirect, from Γ to a point near k = (0.33, 0, −0.22). At their nearest, the two edges' k-points lie 0.26 Å⁻¹ apart. The least direct gap lies at a point near k = (0.17, 0.04, −0.11). Here k is in the reciprocal axes of the conventional cell.", "Its band edges weren't searched for again with spin–orbit coupling, so its gap with that may be too wide."]}, "run_times": {"relaxation_and_ground_state": ["The learned potential PET-OMat, first guess at the structure, which DFT may not use (60 atoms): 19 s on 4 vCPUs (AMD EPYC).", "r²SCAN single point, 4 runs (60 atoms): from 12 s (12 k-points) to 24 s (60 k-points) on 16 vCPUs (AMD EPYC), summing to 69 s.", "r²SCAN relaxation, 2 runs (60 atoms, 12 k-points): 2.5 min (10 steps) and 4.0 min (15 steps) on 16 vCPUs (AMD EPYC).", "r²SCAN single point with band energies, 2 runs (60 atoms, 12 k-points): 31 s (bands at 38 k-points) and 46 s (bands at 56 k-points) on 16 vCPUs (AMD EPYC).", "r²SCAN+SOC single point with band energies (60 atoms, 12 k-points, bands at 13 k-points): 51 s on 16 vCPUs (AMD EPYC).", "Together these used 2.6 vCPU-hours."]}}